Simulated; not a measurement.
{"material": "amorphous SiO₂/largely crystalline HfO₂ with an oxide layer of 75% Zr and 25% Y", "family": "dipole layers between amorphous silica and largely crystalline hafnia", "design": {"dopant": "Y", "codopant": "Zr", "share": 75}, "added_cations_1e14_per_cm2": {"Y": 1.81, "Zr": 5.44}, "method": "Learned potentials made this structure. NEP89 quenched the two films, and PET-MAD relaxed them, and then, with every mass set to 25 u, melted the middle of the stack at 5000 K, held it at 3200 K for 4.5 ps, cooled it to 1400 K in 9 ps and then to 100 K, and relaxed it. r²SCAN at 500 eV (PAW, Γ point, dipole correction) then relaxed it for up to 12 steps, towards 0.12 eV/Å. Atoms tagged 0 stayed where the potentials put them, and those tagged 2 moved as one body. The undoped stacks' and crystalline oxides' values were calculated beforehand in the DFT code, with the same PAW files. A threshold shift is the vacuum step of a blank, which is the same stack with a layer of HfO₂, less this stack's.", "check_against_measurements": "This method missed its check: for six elements, differences between mean shifts were 0.32 V off, where 0.25 was allowed and predicting no change gives 0.44. That supports a large change's direction, and not its size. The other quantities are unchecked. Measured with Y alone, in other stacks: −0.14 V for 0.1 nm of its oxide, and −0.22 V for 0.7 nm (Zheng et al., IEEE Transactions on Electron Devices, 2022). No measured shift was compared for Zr.", "limits": "There is no silicon channel, gate metal or fixed charge, and the layer was put at the interface by hand. The potentials have no explicit long-range electrostatics. PET-MAD's energies favour large dipoles more than r²SCAN's do, so it probably exaggerates differences between layers. The slab's free faces can set its gap. The melt's height is fixed by an assumed volume for each oxide, which the added thickness mostly repeats.", "note": "This is one small glass. Its step scatters from glass to glass by 0.6 to 1.2 V, depending on the layer, so only the mean of many is a prediction. A state's shares are as the DFT code divides it among the atoms, and another division would give other shares.", "zero_of_the_shifts": "The blank only adds HfO₂ to HfO₂, which should shift nothing, yet its vacuum step lies 0.26 ± 0.05 V from that of the stack with no layer, for an unknown cause. So the zero of these shifts is unsure by about that much, and those from the blank were mostly more negative than the measured ones. This layer's mean shift is negative from the blank and positive from the stack with no layer, so the calculation doesn't show which way it moves a threshold.", "threshold_shift_of_all_cells_V": {"mean": -0.12, "standard_error": 0.061, "cells": 127, "mean_from_the_stack_with_no_layer": 0.141}, "r2SCAN": {"vacuum_step_hafnia_less_silica_eV": -1.437, "slab_gap_eV": 4.07, "highest_filled_state_shares": {"O": 0.96, "Si": 0.03, "Hf": 0.0, "Y": 0.02, "Zr": 0.0}, "lowest_empty_state_shares": {"O": 0.37, "Si": 0.01, "Hf": 0.12, "Y": 0.03, "Zr": 0.48}, "threshold_shift_V": 0.43, "largest_force_left_eV_per_angstrom": 0.062, "dopants": {"Y": {"effective_coordination_number": 5.7, "oxygen_bond_angstrom": 2.261, "share_of_its_oxygens_on_Si": 0.67, "share_of_its_oxygens_on_Hf": 0.42}, "Zr": {"effective_coordination_number": 4.76, "oxygen_bond_angstrom": 2.042, "share_of_its_oxygens_on_Si": 0.64, "share_of_its_oxygens_on_Hf": 0.18}}, "Si_O_Si_bridges": 37, "oxygens_on_one_Si": 22, "O_O_bonds": 0}, "structure_from_the_learned_potentials": {"cell_angstrom": [10.5, 10.5, 29.0], "elements": "O Si O Si O O O O O O Si O Si O O O O Si O Si O O O Si O O Si O O O O Si Si Si O O Si O Si O O O O O O O Si Si Si O Si O Si Si O Si O O O O Si O Si Si O O O O O O Si O O Hf O O Hf Hf Hf Hf O Hf O O Hf O Hf Hf Hf Hf O Hf O O O Hf O O Hf Hf O O O O O O O O O O O Hf Hf O O O O O Hf O Hf Hf O Hf Hf O O O Hf O O O O O O O Hf O O O O O O O Y O Zr O O O O Zr O Zr O O Y O Zr O O O O Zr O Zr O", "tags": "01110011101001001010010001100110000011100011000111010000011110111111101121121222211212222111122112211222212212121121222121121112222112111112121111111111111111111111111", "positions_angstrom": [[3.092, 1.121, 7.496], [0.314, 7.598, 11.929], [5.176, 5.852, 9.847], [6.564, 10.25, 10.389], [2.183, 6.984, 5.705], [3.866, 6.94, 7.746], [1.582, 2.526, 9.17], [10.439, 7.417, 10.356], [1.392, 3.606, 11.715], [9.058, 6.115, 8.414], [3.608, 0.75, 10.744], [5.565, 9.463, 7.338], [1.804, 0.98, 8.462], [1.865, 8.057, 12.153], [3.583, 2.873, 5.682], [0.832, 9.074, 6.343], [0.52, 10.434, 14.554], [8.568, 6.41, 6.904], [2.381, 0.178, 9.757], [7.041, 9.083, 7.899], [3.903, 4.361, 7.979], [10.48, 6.283, 12.725], [1.005, 6.893, 8.017], [4.42, 4.039, 6.465], [9.868, 6.897, 6.014], [3.924, 3.5, 14.598], [7.539, 0.896, 14.413], [9.535, 0.22, 5.335], [8.294, 2.97, 7.965], [0.4, 4.846, 9.614], [4.965, 10.465, 10.303], [8.001, 0.454, 5.868], [0.483, 0.132, 6.07], [3.167, 1.306, 5.891], [6.786, 10.088, 5.13], [8.024, 4.979, 6.281], [9.998, 6.822, 16.21], [4.872, 5.138, 12.74], [8.116, 2.948, 12.231], [7.524, 7.674, 7.146], [7.779, 2.079, 5.689], [0.487, 0.898, 7.517], [7.0, 8.968, 9.481], [6.341, 3.411, 9.609], [7.997, 10.326, 7.397], [5.934, 3.531, 6.672], [3.774, 6.914, 6.101], [7.696, 2.579, 9.45], [1.581, 3.854, 10.136], [3.237, 0.268, 12.255], [7.532, 3.424, 6.613], [10.115, 5.298, 15.668], [3.947, 5.738, 8.852], [5.308, 9.598, 5.741], [4.627, 8.132, 5.389], [0.841, 7.464, 6.493], [4.285, 0.281, 5.323], [7.341, 1.021, 9.756], [7.018, 9.812, 11.862], [9.971, 8.861, 12.629], [9.894, 9.319, 14.171], [4.343, 5.45, 5.637], [10.48, 6.316, 9.155], [4.029, 5.033, 14.107], [8.767, 4.018, 13.28], [7.876, 1.965, 15.543], [2.913, 4.952, 10.031], [0.941, 7.216, 16.904], [8.429, 9.991, 14.379], [1.712, 0.873, 5.258], [0.729, 1.278, 15.513], [7.941, 1.523, 12.968], [3.699, 3.116, 21.863], [3.938, 10.073, 19.73], [6.716, 8.203, 15.547], [8.899, 8.362, 23.818], [1.332, 8.109, 18.825], [10.196, 3.111, 23.446], [2.285, 8.364, 22.345], [4.948, 3.112, 23.447], [6.42, 10.112, 22.056], [8.999, 3.499, 16.298], [2.618, 5.796, 14.189], [8.948, 6.61, 21.86], [8.743, 10.228, 19.678], [8.899, 1.364, 23.818], [10.196, 6.611, 23.446], [10.197, 10.11, 23.447], [7.533, 1.361, 22.342], [1.393, 4.902, 18.464], [2.498, 4.732, 16.737], [6.365, 1.479, 18.398], [4.91, 8.299, 13.041], [8.948, 10.11, 21.86], [3.65, 8.364, 23.821], [3.35, 2.949, 16.432], [0.099, 2.704, 15.005], [3.65, 4.868, 23.822], [2.284, 4.864, 22.346], [3.792, 3.057, 19.744], [2.206, 4.497, 20.176], [0.84, 4.862, 23.868], [3.65, 1.365, 23.82], [8.9, 4.863, 23.818], [1.171, 6.613, 22.057], [2.428, 9.834, 18.216], [8.95, 3.112, 21.859], [6.093, 8.361, 23.866], [10.142, 1.438, 19.753], [6.421, 3.111, 22.057], [4.852, 7.622, 17.182], [4.947, 10.111, 23.447], [1.179, 0.925, 18.594], [5.141, 8.554, 19.947], [6.092, 1.361, 23.868], [7.586, 10.429, 18.112], [1.17, 3.112, 22.058], [1.171, 10.114, 22.058], [7.534, 4.861, 22.342], [7.63, 1.499, 20.173], [2.283, 1.363, 22.346], [8.556, 6.618, 19.495], [8.026, 8.387, 20.192], [7.533, 8.362, 22.343], [4.605, 6.668, 19.673], [4.945, 0.07, 17.721], [2.508, 8.483, 20.326], [3.699, 10.113, 21.862], [4.947, 6.611, 23.446], [6.42, 6.611, 22.055], [3.699, 6.614, 21.862], [8.065, 4.836, 20.22], [7.81, 2.936, 17.981], [0.842, 8.362, 23.87], [6.575, 6.45, 18.689], [2.483, 1.219, 20.214], [8.931, 3.083, 19.68], [5.031, 1.38, 19.932], [0.119, 6.469, 19.296], [0.842, 1.361, 23.87], [7.446, 6.764, 13.139], [6.092, 4.86, 23.868], [4.839, 2.821, 17.723], [10.098, 3.941, 18.15], [3.044, 6.83, 16.184], [2.858, 6.594, 18.541], [6.605, 6.542, 16.687], [3.926, 2.336, 10.772], [8.738, 6.874, 17.298], [6.605, 3.592, 12.215], [3.378, 8.922, 15.252], [6.888, 5.05, 13.707], [0.002, 1.126, 16.949], [4.975, 4.053, 10.85], [2.326, 1.372, 15.771], [2.182, 2.769, 18.24], [0.631, 4.505, 13.497], [8.702, 2.919, 10.728], [6.792, 8.624, 13.387], [10.441, 9.518, 18.921], [4.864, 4.7, 19.849], [7.495, 4.84, 15.725], [6.084, 0.149, 14.638], [3.146, 9.078, 13.186], [9.853, 8.002, 15.108], [5.131, 9.413, 16.157], [5.112, 5.776, 15.171]]}, "structure_after_r2SCAN": {"cell_angstrom": [10.5, 10.5, 29.0], "elements": "O Si O Si O O O O O O Si O Si O O O O Si O Si O O O Si O O Si O O O O Si Si Si O O Si O Si O O O O O O O Si Si Si O Si O Si Si O Si O O O O Si O Si Si O O O O O O Si O O Hf O O Hf Hf Hf Hf O Hf O O Hf O Hf Hf Hf Hf O Hf O O O Hf O O Hf Hf O O O O O O O O O O O Hf Hf O O O O O Hf O Hf Hf O Hf Hf O O O Hf O O O O O O O Hf O O O O O O O Y O Zr O O O O Zr O Zr O O Y O Zr O O O O Zr O Zr O", "tags": "01110011101001001010010001100110000011100011000111010000011110111111101121121222211212222111122112211222212212121121222121121112222112111112121111111111111111111111111", "positions_angstrom": [[3.092, 1.121, 7.496], [0.223, 7.528, 11.914], [5.173, 5.842, 9.85], [6.53, 10.224, 10.376], [2.183, 6.984, 5.705], [3.866, 6.94, 7.746], [1.588, 2.523, 9.147], [10.412, 7.391, 10.333], [1.393, 3.57, 11.683], [9.058, 6.115, 8.414], [3.584, 0.722, 10.724], [5.565, 9.463, 7.338], [1.804, 0.98, 8.462], [1.758, 8.017, 12.18], [3.583, 2.873, 5.682], [0.832, 9.074, 6.343], [0.429, 10.346, 14.442], [8.568, 6.41, 6.904], [2.35, 0.154, 9.749], [7.041, 9.083, 7.899], [3.903, 4.361, 7.979], [10.401, 6.195, 12.684], [1.005, 6.893, 8.017], [4.42, 4.039, 6.465], [9.868, 6.897, 6.014], [3.892, 3.386, 14.506], [7.435, 0.801, 14.341], [9.535, 0.22, 5.335], [8.294, 2.97, 7.965], [0.401, 4.827, 9.59], [4.93, 10.418, 10.292], [8.001, 0.454, 5.868], [0.483, 0.132, 6.07], [3.167, 1.306, 5.891], [6.786, 10.088, 5.13], [8.024, 4.979, 6.281], [9.911, 6.729, 16.12], [4.83, 5.067, 12.682], [8.065, 2.867, 12.202], [7.524, 7.674, 7.146], [7.779, 2.079, 5.689], [0.487, 0.898, 7.517], [6.995, 8.948, 9.476], [6.328, 3.398, 9.561], [7.997, 10.326, 7.397], [5.934, 3.531, 6.672], [3.774, 6.914, 6.101], [7.677, 2.555, 9.43], [1.585, 3.843, 10.112], [3.198, 0.252, 12.235], [7.532, 3.424, 6.613], [10.025, 5.205, 15.583], [3.947, 5.738, 8.852], [5.308, 9.598, 5.741], [4.627, 8.132, 5.389], [0.841, 7.464, 6.493], [4.285, 0.281, 5.323], [7.293, 1.006, 9.749], [6.975, 9.778, 11.847], [9.82, 8.762, 12.571], [9.79, 9.239, 14.107], [4.343, 5.45, 5.637], [10.481, 6.296, 9.138], [3.967, 4.923, 14.031], [8.698, 3.926, 13.271], [7.747, 1.878, 15.472], [2.906, 4.952, 10.016], [0.865, 7.107, 16.791], [8.329, 9.907, 14.347], [1.712, 0.873, 5.258], [0.652, 1.172, 15.412], [7.894, 1.436, 12.915], [3.633, 2.965, 21.745], [3.882, 9.934, 19.61], [6.63, 8.091, 15.442], [8.834, 8.211, 23.7], [1.262, 7.972, 18.712], [10.131, 2.96, 23.328], [2.219, 8.212, 22.227], [4.883, 2.96, 23.33], [6.354, 9.96, 21.938], [8.906, 3.399, 16.201], [2.549, 5.671, 14.102], [8.883, 6.46, 21.742], [8.673, 10.082, 19.559], [8.833, 1.213, 23.7], [10.13, 6.46, 23.328], [10.132, 9.959, 23.329], [7.468, 1.21, 22.224], [1.318, 4.762, 18.348], [2.42, 4.597, 16.621], [6.306, 1.346, 18.29], [4.861, 8.207, 12.975], [8.883, 9.959, 21.742], [3.585, 8.213, 23.703], [3.282, 2.825, 16.326], [0.002, 2.598, 14.932], [3.584, 4.717, 23.704], [2.218, 4.714, 22.228], [3.724, 2.914, 19.623], [2.118, 4.347, 20.06], [0.775, 4.711, 23.75], [3.584, 1.214, 23.702], [8.834, 4.712, 23.701], [1.106, 6.462, 21.939], [2.366, 9.687, 18.104], [8.884, 2.961, 21.742], [6.027, 8.21, 23.748], [10.065, 1.301, 19.642], [6.356, 2.96, 21.939], [4.768, 7.517, 17.092], [4.882, 9.96, 23.329], [1.104, 0.772, 18.503], [5.083, 8.42, 19.85], [6.026, 1.21, 23.751], [7.537, 10.304, 17.986], [1.105, 2.961, 21.941], [1.105, 9.962, 21.94], [7.469, 4.71, 22.224], [7.555, 1.355, 20.057], [2.218, 1.212, 22.228], [8.484, 6.471, 19.394], [7.97, 8.242, 20.077], [7.468, 8.211, 22.225], [4.502, 6.547, 19.575], [4.885, -0.069, 17.63], [2.458, 8.311, 20.207], [3.633, 9.962, 21.744], [4.882, 6.46, 23.328], [6.354, 6.46, 21.937], [3.634, 6.463, 21.744], [7.993, 4.689, 20.111], [7.73, 2.813, 17.882], [0.776, 8.211, 23.752], [6.494, 6.326, 18.605], [2.419, 1.074, 20.098], [8.854, 2.941, 19.566], [4.969, 1.244, 19.83], [0.046, 6.332, 19.18], [0.776, 1.21, 23.752], [7.388, 6.65, 13.038], [6.026, 4.709, 23.75], [4.768, 2.678, 17.62], [10.016, 3.81, 18.041], [2.967, 6.717, 16.081], [2.771, 6.448, 18.417], [6.526, 6.45, 16.614], [3.898, 2.304, 10.723], [8.656, 6.778, 17.207], [6.551, 3.494, 12.175], [3.286, 8.817, 15.161], [6.824, 4.959, 13.654], [-0.05, 0.971, 16.849], [4.953, 4.015, 10.794], [2.255, 1.28, 15.616], [2.116, 2.622, 18.121], [0.578, 4.418, 13.453], [8.681, 2.882, 10.711], [6.749, 8.504, 13.298], [10.385, 9.392, 18.829], [4.762, 4.578, 19.734], [7.402, 4.748, 15.67], [5.977, 0.066, 14.556], [3.108, 9.031, 13.115], [9.754, 7.922, 15.038], [5.043, 9.303, 16.049], [5.02, 5.671, 15.111]]}, "run_times": ["melt and quench of 2 cells with the learned potential PET-MAD, 64 runs (167 atoms): 2,131 to 6,857 s each on 4 vCPUs (AMD EPYC, Intel Xeon).", "r²SCAN relaxation, 127 runs (167 atoms): 118 to 1,053 s each on 16 vCPUs (AMD EPYC, Intel Xeon).", "HSE06 single point, 4 runs (167 atoms): 379 to 1,100 s each on 16 vCPUs (AMD EPYC)."]}